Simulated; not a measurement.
{"formula": "K2Ca6Si4O15", "space_group": "P2/c", "property": "point defect", "of": {"defect": "La on Ca's site", "site": ["Ca", "4g", 0.4898, 0.2342, 0.4194]}, "method": {"name": "r²SCAN supercell at one k-point, searched from several starting structures in PBEsol, corrected for its size, and set against HSE06's band edges", "program": "VASP 6.6.1, with our DFT code for the band edges and the permittivity, and pydefect 0.10.1 for the correction"}, "notes": ["The remaining notes are on the crystal's structure and ground state.", "The gap in r²SCAN is typically 20 to 30% too narrow, by our tests."], "caution": "Some of these results are doubtful; see the notes after them.", "structure": {"cell": {"a": 7.381, "b": 5.544, "c": 17.156, "beta": 90.33}, "sites": [["K", "4g", 0.0265, 0.2474, 0.417], ["Ca", "2e", 0, 0.7034, 0.25], ["Ca", "2f", 0.5, 0.6505, 0.25], ["Ca", "4g", 0.2455, 0.261, 0.5909], ["Ca", "4g", 0.4898, 0.2342, 0.4194], ["Si", "4g", 0.2241, 0.2114, 0.2369], ["Si", "4g", 0.2673, 0.2492, 0.9341], ["O", "2e", 0, 0.2574, 0.25], ["O", "4g", 0.0726, 0.252, 0.8876], ["O", "4g", 0.2464, 0.072, 0.7156], ["O", "4g", 0.2751, 0.0256, 0.9979], ["O", "4g", 0.2732, 0.3903, 0.1646], ["O", "4g", 0.2935, 0.4937, 0.9867], ["O", "4g", 0.3224, 0.3141, 0.3129], ["O", "4g", 0.4473, 0.2075, 0.8806]], "relaxed_in": "r²SCAN", "starting_structure": "a calculated one from the Open Quantum Materials Database"}, "values": {"host_band_gap_eV": 6.66, "stable_charges": [1, 0], "further_charges_may_be_stable": true, "transition_levels": [{"charges": "+1/0", "above_valence_band_eV": null, "below_conduction_band_eV": null}], "formation_energy_with_fermi_level_at_valence_band_top_eV": {"+1": -3.9, "0": null}, "formation_energy_with_fermi_level_in_mid_gap_eV": -0.57, "growth_for_these_energies": {"favours_the_defect": "most", "chemical_potentials_from_elements_at_0_K_eV": {"La": -1.96, "Ca": -1.44}, "in_equilibrium_with": ["elemental K", "solid Ca₂SiO₄ from the Materials Project", "solid KSi from the Materials Project", "solid KLaSiO₄ (structure by analogy)"]}, "unpaired_electrons": {"+1": 0, "0": 1}}, "ground_state": {"method": "r²SCAN", "program": "our DFT code", "energy_above_hull_meV_per_atom": 0, "magnetic_order": "none"}, "notes_on_the_results": {"notes": ["Charges from +1 to −1 were calculated, in a supercell of 108 atoms whose images lie 9.2 Å apart. There, at one mean-value k-point, away from Γ, VASP relaxed 13 defect structures with PBEsol, and then, with r²SCAN, the best at each charge that the defect held. A relaxation stops, often at its first step in the second functional, once it is predicted to gain under 4 meV more in the first or 8 meV in the second, and that gain is counted. One that runs out of steps may have up to 50 meV left. The size correction (after Kumagai and Oba) uses a static permittivity of 8.8 to 10.5 by axis. Of three sites it is on the one that is lowest at a charge of +1, by 0.44 and 0.65 eV in PBEsol. Its other charges were started only there, and on another site its levels may differ. Of the four sites that Ca has, only three were calculated.", "Aligned by the mean electrostatic potential, HSE06's valence-band top lies 0.80 eV below r²SCAN's, and its conduction-band bottom 0.21 eV above r²SCAN's, whose gap is 5.65 eV with the supercell's settings. Unless it is said below, a deep level stays put while those edges move, so its depth changes by that edge's shift.", "The charges' crossing (+1/−1) lies 5.83 eV above the valence-band top.", "At a charge of +1, it has 7 O at 2.29 to 2.60 Å, where Ca had 7 O at 2.24 to 2.68 Å. At a charge of −1, it has 7 O at 2.26 to 2.74 Å, where Ca had 7 O at 2.24 to 2.68 Å, and one Si atom has moved 0.8 Å off its site. At a charge of 0 the defect has the localised electron. 97% of its orbital is on one La. The La's 8 bonds to O, of 2.29 to 3.01 Å, lengthen by between 0.07 and 0.16 Å.", "The following capture's numbers are only for information, and aren't settled, since the energy of one of its two charges isn't. At a charge of 0 the defect can capture a hole from the valence-band top, which frees 5.17 eV. The atoms then move, by 2.9 amu^½ Å in mass-weighted distance, and give 1.19 eV to phonons, so the emission peaks at 3.97 eV. Of that relaxation, 0.35 eV is the correction for the cell's size, mostly for the ions' polarisation beyond it. The motion and its forces are only those within the cell. By the forces that set off that motion, the phonons' mean energy is 64 meV, and so the Huang–Rhys factor is 19. That makes the band 0.65 eV wide at half its height in the cold, and 0.71 eV at 300 K. The two states' parabolas cross 3.3 eV up, which is the classical barrier to capture without light. Any error in HSE06's gap passes into these energies.", "Where La has a partly filled d or f shell, its levels are less sure, since r²SCAN misplaces such a shell. At a charge of −1 the extra electrons spread widely from each of the search's usual starting structures that settled in PBEsol, whose conduction band lies too low. So four distorted starting structures were relaxed again at a k-point where that band lies 0.60 eV higher. The lowest structure that kept those electrons localised was relaxed in r²SCAN at the usual k-point, and kept them there too.", "At a charge of 0 the electron settles on La, whose empty 4f levels r²SCAN puts too low, so that charge's energy and levels aren't settled. Whether a charge more negative than 0 is stable isn't known, since that turns on an energy that this method can't give.", "These numbers aren't settled, and are only for information. With the Fermi level at the valence-band top, the formation energy came out at 1.27 eV at a charge of 0 and 7.77 eV at −1. A localised carrier's energy is from an orbital of the distorted cell without it, and moves with its band edge from r²SCAN to HSE06. Counted from the valence-band top, the runs put the level (+1/0) at 5.17 eV and the level (0/−1) at 6.50 eV.", "O₂ is taken as no richer than at 1000 K and 1 bar, and all else is at 0 K. With the Fermi level less than 3.90 eV above the valence-band top its energy is below zero, so it would form until it had pushed the Fermi level back.", "Only the nearest neighbours are listed, so longer bonds may be left out. HSE06 often makes so wide a gap too narrow, by a few tenths of an eV or, in the widest, by over 2 eV, so levels may lie further from one edge or both than is given, and one just inside the true gap may be missed. The edges' error also passes into the formation energies of charged states, and of those with a shallow or localised carrier."], "on_the_method": {"known_error": "Twenty donors' levels were 0.15 eV from measured ones on average, but the seven deeper than 0.1 eV were 0.4 off and the worst 1.4; formation energies were 0.5 eV off for Schottky and Frenkel pairs, nearly all in halides, and a like calculation of neutral oxygen vacancies was 0.8 eV off."}}, "run_times": {"this_property": ["Our DFT code, r²SCAN single point (54 atoms, 12 k-points): 25 s on 4 vCPUs (AMD EPYC).", "Our DFT code, HSE06 single point with band energies (54 atoms, 8 k-points, bands at 3 k-points): 7.2 min on 16 vCPUs (AMD EPYC).", "Our DFT code, r²SCAN single point with band energies (54 atoms, 24 k-points, bands at 4 k-points): 17 s on 16 vCPUs (AMD EPYC).", "Our DFT code, r²SCAN DFPT Γ-point phonons, permittivity and Born charges with their ground state (54 atoms, 12 k-points, further k-points of its own for the field's response): 3.1 min on 16 vCPUs (AMD EPYC).", "pydefect, finite-size charge corrections, 19 runs: 3 to 5 s each on 4 vCPUs, summing to 71 s.", "Its runs, timed or not, include those on the perfect crystal, and any on an element, but not those behind its hull of competing phases."]}}